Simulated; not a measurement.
{"formula": "YbThSi2O7", "space_group": "C2", "property": "orbital make-up of the electronic states", "method": {"name": "r²SCAN, with Löwdin's projections of the states", "program": "our DFT code", "known_error": "In our tests on 61 crystals, our DFT code and VASP agreed within 0.05 eV on a centre and 1 point on a share nine times in ten, but another choice of orbitals often changes a share by 10 to 60% of itself, and typically moves a centre by 0.1 eV, or by 0.3 for an early metal's d and 0.7 for a metal's p."}, "notes": ["Our DFT code projects the states on free atoms' orbitals, made orthogonal by Löwdin's method, and our own script averages over energy, so counts and shares are approximate.", "A shell's centre is the mean energy of the middle 80% of its filled states, over all its element's atoms, and its marks are the means around their 10% and 90% points. Its count includes its share of the bonds, so a formally empty shell has one too.", "What a shell has below the lowest energy that is counted, as in the 2s bands of N, O and F, is left out, so its count can be short.", "Energies are from the valence-band top, and states are counted down to −12 eV. A shell may have gaps between its marks, so its centre is a mean and needn't be a level. Weight in a distant band can pull a mark far out, and the centre too.", "The shares of the highest filled and the lowest empty state are means over any states that are degenerate with them. Those within 0.3 eV can differ, since a flatter band nearby can outweigh that state.", "In reality the 5f states of Th are much changed by spin–orbit coupling and by correlation, which are left out, so their figures are only a rough guide.", "The d shells of Yb and Th are wide enough to take in part of the neighbours' states, so their weight in the filled states can be too high.", "The f shell of Th is empty in the free atom, so its count is mixed in from other states, and its weight in the filled states depends much on the projection.", "r²SCAN puts the empty f levels of Th too low, so their share of the lowest empty states can be too high.", "The remaining notes are on the crystal's structure and ground state.", "r²SCAN binds trivalent Yb too weakly, by about 0.6 eV for each Yb atom beyond its usual error, and divalent YbCl₂ by 0.4, in our tests against measurement.", "r²SCAN puts ytterbium's filled 4f states too high, so the real gap may be much wider than r²SCAN's.", "With spin–orbit coupling a gap in r²SCAN is usually too narrow, so it needn't be nearer the real one than the gap without."], "caution": "Some of these results are doubtful; see the notes after them.", "values": {"filled_shells": {"Yb 5d": {"electrons_per_atom": 0.8, "centre_eV": -7.3, "lower_mark_eV": -9.3, "upper_mark_eV": -5.6}, "Yb 4f": {"electrons_per_atom": 13.8, "centre_eV": -0.06, "lower_mark_eV": -0.1, "upper_mark_eV": 0.0}, "Th 6d": {"electrons_per_atom": 1.3, "centre_eV": -7.82, "lower_mark_eV": -9.7, "upper_mark_eV": -5.2}, "Th 5f": {"electrons_per_atom": 0.6, "centre_eV": -6.48, "lower_mark_eV": -8.9, "upper_mark_eV": -2.5}, "Si 3p": {"electrons_per_atom": 0.8, "centre_eV": -8.68, "lower_mark_eV": -9.6, "upper_mark_eV": -6.8}, "O 2p": {"electrons_per_atom": 4.8, "centre_eV": -7.03, "lower_mark_eV": -9.3, "upper_mark_eV": -5.4}}, "shares_within_0.3_eV_of_the_valence_band_top_percent": {"Yb 4f": 98}, "shares_within_0.3_eV_of_the_conduction_band_bottom_percent": {"Th 5f": 14, "Th 6d": 13, "Yb 4f": 13, "O 2p": 4, "Si 3p": 2, "Yb 5d": 1, "the rest": 53}, "shares_of_the_highest_filled_state_percent": {"Yb 4f": 99, "O 2p": 1}, "shares_of_the_lowest_empty_state_percent": {"Yb 4f": 32, "Th 6d": 8, "Th 5f": 8, "O 2p": 2, "Si 3p": 1, "Yb 5d": 1, "the rest": 49}}, "structure": {"cell": {"a": 7.041, "b": 9.212, "c": 4.797, "beta": 101.31}, "sites": [["Yb", "2a", 0, 0, 0], ["Th", "2a", 0, 0.6099, 0], ["Si", "4c", 0.2146, 0.3031, 0.4162], ["O", "2b", 0, 0.3063, 0.5], ["O", "4c", 0.1275, 0.8014, 0.2875], ["O", "4c", 0.2325, 0.4482, 0.2281], ["O", "4c", 0.2381, 0.1578, 0.2312]], "relaxed_in": "r²SCAN", "starting_structure": "a calculated one from the Alexandria database"}, "ground_state": {"method": "r²SCAN", "program": "our DFT code", "energy_above_hull_meV_per_atom": 49, "magnetic_order": "none"}, "notes_on_the_results": {"notes": ["The rest of the states lies in shells that aren't named, such as most elements' outer s, or in no orbital, as between the atoms. At the conduction-band bottom it is so large that the named shells are a poor description. Most metals' empty p shells aren't projected on, so their neighbours' counts and shares take in part of that weight.", "These states are calculated without spin–orbit coupling, which would split Th 5f, Th 6d and Yb 4f, and could mix or swap the make-up of the band edges.", "The remaining notes are on the crystal's structure and ground state.", "Spin–orbit coupling takes the ground state's density of states at the Fermi level from 0.00 to 1.24 per eV per atom."]}, "run_times": {"this_property": ["Our DFT code, r²SCAN single point with density of states (11 atoms, 6×6×6 k-mesh, 1,200-point k-mesh for the density of states): 35 s on 16 vCPUs (AMD EPYC)."]}}